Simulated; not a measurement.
{"formula": "Pd2CrSe2", "space_group": "Ibam", "property": "magnetic ground state among collinear orders", "method": {"name": "r²SCAN", "program": "dft", "known_error": "On metals of V to Ni other than oxides and halides in our tests, it told rightly whether a magnet has a net moment or is an antiferromagnet in 82 of 96, made strong magnets' net moments 14% too large on average, and gave moments to 13 of 22 that have no magnetic order. Its competing phases and elements may have used any of our builds. Put on one zero, their energies agreed within 0.13 meV per atom in nine of ten, but about one magnetic run in fifty ended in another state."}, "notes": ["The moments are spins alone, and a site's is that within a sphere whose radius is about 0.4 of its atom's shortest bond.", "Plain r²SCAN's moments in the antiferromagnetic metals that we tested were about right where the measured ones are large, but 1 to 2 μB too high where those are about 2 μB or less. Plain r²SCAN also gives moments, small or large, to many metals that have no magnetic order."], "caution": "Some of these results are doubtful; see the notes after them.", "structure": {"cell": {"a": 6.003, "b": 10.73, "c": 5.29}, "sites": [["Pd", "8j", 0.1236, 0.3928, 0], ["Cr", "4a", 0, 0, 0.25], ["Se", "8j", 0.2144, 0.1497, 0]], "relaxed_in": "r²SCAN", "starting_structure": "a calculated one from the Alexandria database"}, "values": {"magnetic_order": "antiferromagnetic", "kind_of_order_is_decided_in_this_method": true, "net_moment_μB_per_formula_unit": 0.0, "site_moments_μB": {"Cr": [2.62, -2.62]}, "list_of_orders": [{"order": "the ground state's order (spins opposed in all of the Cr–Cr pairs at 2.71 Å and 2/3 at 6.08 Å)", "energy_meV_per_magnetic_atom": -36}, {"order": "spins opposed in all of the Cr–Cr pairs at 2.71 Å and none at 6.08 Å", "energy_meV_per_magnetic_atom": -24}, {"order": "spins opposed in half of the Cr–Cr pairs at 2.71 Å and 1/3 at 6.08 Å", "energy_meV_per_magnetic_atom": -20}, {"order": "parallel spins", "energy_meV_per_magnetic_atom": 0}]}, "ground_state": {"method": "r²SCAN", "program": "dft", "energy_above_hull_meV_per_atom": 196}, "notes_on_the_results": {"notes": ["By their coarse meshes of k-points, the list's energies can be several meV off.", "Spins are opposed in all of the Cr–Cr pairs at 2.65 Å. The spins form alternating (011) layers, 2.4 Å apart.", "This is the lowest state found from nine collinear starts. The list's distances and energies, per Cr, are from rougher runs with fewer k-points, on the structure relaxed from parallel spins. With the two compared states relaxed and with the full k-points, this state lies 62 meV per Cr below parallel spins. The list leaves out further states, from +13.8 up."]}}